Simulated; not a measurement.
{"material": "amorphous In₆₂Al₁₆Ga₁₅Sn₇ oxide", "nominal_atomic_percent": {"Al": 6.31, "Ga": 5.92, "In": 24.46, "O": 60.55, "Sn": 2.76}, "how_its_cells_were_made": "The learned potential PET-MAD-S 1.6 cooled 6 melts of about 100 atoms (starting temperature 3200 to 3700 K) at 69 to 82 K/ps, with its pressure corrected to DFT's, to 45% of their starting temperature, and then to 300 K in a few ps. VASP, in r²SCAN+rVV10 without spin, then relaxed each glass's atoms and volume at 0 K. Springs kept the hot anions from pairing. So fast a quench leaves more disorder than a real glass has, and the composition may really crystallise or unmix.", "cell": "Number 3 of 6. One cell's values scatter about the glass's.", "atoms_in_the_cell": {"Al": 7, "Ga": 6, "In": 25, "O": 61, "Sn": 2}, "structure": {"method": "A learned potential's quench, last relaxed in r²SCAN+rVV10 by our DFT code.", "cubic_cell_side_angstrom": 10.87, "positions_angstrom": {"Al": [[5.12, 7.72, 4.0], [7.71, 8.24, 1.49], [10.0, 0.18, 10.03], [5.13, 1.78, 10.05], [6.15, 3.43, 1.38], [9.08, 10.23, 7.23], [2.12, 0.41, 1.79]], "Ga": [[0.51, 3.26, 3.95], [3.53, 9.65, 9.84], [2.76, 2.21, 6.01], [8.43, 5.32, 1.07], [1.08, 5.16, 8.86], [4.34, 4.61, 8.6]], "In": [[6.75, 10.16, 9.67], [8.04, 6.76, 4.06], [3.29, 9.97, 6.86], [7.75, 0.69, 1.75], [10.59, 2.82, 0.56], [4.85, 10.08, 1.69], [9.0, 7.29, 9.18], [0.22, 6.28, 3.37], [2.5, 9.29, 3.96], [5.76, 7.44, 8.1], [0.16, 8.16, 5.97], [3.06, 6.62, 6.12], [5.62, 4.47, 5.64], [8.39, 2.89, 3.99], [10.75, 0.33, 4.76], [5.38, 6.64, 0.61], [6.8, 1.7, 7.04], [9.11, 4.92, 6.48], [10.57, 2.46, 7.57], [2.51, 7.68, 1.15], [7.64, 9.96, 4.58], [3.56, 4.65, 3.03], [7.41, 4.11, 9.14], [4.88, 1.57, 4.0], [10.36, 9.46, 1.64]], "O": [[6.51, 2.43, 5.07], [10.75, 9.48, 10.45], [8.86, 0.72, 3.75], [4.02, 8.51, 5.36], [5.86, 0.7, 0.55], [8.82, 8.61, 2.83], [1.53, 4.68, 3.46], [5.72, 3.67, 7.64], [6.67, 8.06, 4.88], [3.45, 0.36, 2.97], [1.92, 2.27, 7.62], [7.47, 2.67, 2.19], [1.71, 7.69, 7.26], [2.72, 5.24, 7.96], [0.11, 1.56, 9.5], [9.66, 0.78, 0.8], [3.57, 5.9, 1.33], [8.7, 10.85, 8.91], [10.0, 3.36, 5.25], [3.79, 3.44, 5.02], [5.16, 8.8, 0.0], [7.83, 9.74, 0.65], [4.63, 9.22, 8.29], [4.62, 5.99, 4.26], [2.05, 10.12, 8.6], [9.2, 5.68, 2.68], [3.91, 3.15, 9.68], [9.03, 4.17, 10.68], [7.38, 8.47, 8.67], [1.47, 9.97, 5.59], [1.65, 7.3, 4.56], [6.21, 10.79, 3.22], [0.62, 7.69, 1.9], [6.32, 7.61, 2.36], [1.42, 1.88, 4.71], [1.18, 3.87, 10.17], [10.22, 3.03, 2.58], [10.83, 4.52, 7.56], [10.19, 0.68, 6.73], [5.48, 5.85, 9.54], [4.02, 0.85, 5.92], [6.61, 5.11, 1.44], [0.14, 6.67, 9.51], [1.66, 1.78, 0.86], [7.56, 4.9, 4.96], [0.86, 10.48, 2.85], [8.02, 5.83, 8.06], [3.93, 8.39, 2.75], [7.46, 10.67, 6.52], [2.71, 9.87, 0.86], [4.74, 3.07, 2.38], [9.51, 9.46, 5.46], [2.67, 7.88, 9.98], [8.23, 7.03, 0.3], [8.42, 3.0, 7.62], [3.65, 0.71, 10.0], [9.86, 6.53, 5.2], [10.08, 8.72, 7.89], [4.92, 6.09, 6.87], [6.29, 3.08, 10.55], [5.99, 0.98, 8.75]], "Sn": [[1.0, 8.46, 9.01], [2.17, 2.09, 9.7]]}}, "density": {"method": "The volume that VASP's r²SCAN+rVV10 gave after the learned potential's quench.", "known_error": "It was 4% from the measured density (root mean square) in 45 oxide glasses and dense films.", "g_per_cm3": 6.07}, "thermal_conductivity": {"method": "Calculated by the harmonic theory of Allen and Feldman, in r²SCAN+rVV10 without spin, by our plane-wave PAW DFT code. That relaxed the cell's atoms again at its volume, to 0.003 eV/Å, and found its force constants by perturbation theory, at 500 eV and Γ. They were interpolated to 4×4×4 wavevectors, with the long-ranged forces of the Born charges. A mode's diffusivity sums its couplings to the others by the heat flux, and we gave that sum's delta function a Gaussian's standard deviation of 1.1 meV, which is four spacings of the lower half of the modes. The modes have Bose–Einstein statistics, and the structure is frozen at every temperature. Anharmonicity, the long free paths of sound waves, any electrons' heat and a film's interfaces are left out.", "known_error": "It usually reads low, and it failed its check on films. For about 55 bulk oxide glasses at room temperature, it gave a median 0.8 of the measured value, and 0.65 to 1.1 for eight in ten. About a quarter of those were measured as diffusivities, which we multiplied by our own heat capacities. For 19 oxide and nitride films the median was 0.8 too, but that range was 0.5 to 1.6, and it predicted the changes between one laboratory's films no better than assuming none. In–Zn and In–Ga–Zn oxides read 0.45 to 0.75, and no oxide of Hf or Zr could be checked. Other temperatures are nearly unchecked, and the cold values can be much lower still, as Si₃N₄'s was at 100 K.", "at_300_k_w_per_m_k": 0.745, "along_x_y_and_z_at_300_k_w_per_m_k": [0.771, 0.727, 0.736], "by_temperature_w_per_m_k": {"100 K": 0.417, "150 K": 0.549, "200 K": 0.639, "250 K": 0.701, "300 K": 0.745, "400 K": 0.798, "500 K": 0.827, "600 K": 0.844}}, "dielectric_response": {"method": "Perturbation theory in r²SCAN+rVV10 by our DFT code, on a shifted 2×2×2 mesh, with the ions' part from the harmonic modes at Γ. One soft mode can dominate that part in a cell.", "known_error": "These weren't themselves checked against measurements. In 356 oxide cells both constants were a median 2% above those of a method in VASP, whose static constant erred by about 25% against measured oxides. That one was 1.6 to 1.8 times too high for five of nine films with much La or Zr, and only 0.4 to 0.6 of the four highest measured constants, those of Nb₂O₅, SrTa₂O₆, LaLuO₃ and a bismuth borate.", "electronic_dielectric_constant": 3.99, "static_dielectric_constant": 13.2, "mean_born_charges_e": {"Al": 2.78, "Ga": 2.91, "In": 3.25, "O": -2.07, "Sn": 4.06}}, "run_times": ["r²SCAN+rVV10 relaxation, perturbation theory with a field and Allen–Feldman sums in our DFT code (101 atoms): 548 s on 16 vCPUs (AMD EPYC)."]}